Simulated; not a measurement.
{"formula": "NaYRuH6", "space_group": "F-43m", "property": "point defect", "of": {"defect": "interstitial Na"}, "method": {"name": "r²SCAN supercell at one k-point, searched from several starting structures in PBEsol, corrected for its size, and set against HSE06's band edges", "program": "VASP 6.6.1, with our DFT code for the band edges and the permittivity, and pydefect 0.10.1 for the correction"}, "notes": ["Charges from +1 to −1 were calculated, in a supercell of 72 atoms whose images lie 9.9 Å apart. There, at one mean-value k-point, away from Γ, VASP relaxed seven defect structures with PBEsol, and then, with r²SCAN, the best at each charge that the defect held. A relaxation stops, often at its first step in the second functional, once it is predicted to gain under 4 meV more in the first or 8 meV in the second, and that gain is counted. One that runs out of steps may have up to 50 meV left. The size correction (after Kumagai and Oba) uses a static permittivity of 11.8.", "This method can miss carriers that trap themselves on low-spin Co in its oxides, so it may miss one on Ru here, and a shallow level may in truth be deep.", "Only its likeliest places were calculated, so a lower one may have been missed. Only the nearest neighbours are listed, so longer bonds may be left out. In such a compound of Ru, HSE06's gap may be too wide as well as too narrow, and the levels' depths err with it. The edges' error also passes into the formation energies of charged states, and of those with a shallow or localised carrier.", "The remaining notes are on the crystal's structure and ground state.", "The gap in r²SCAN is typically 20 to 30% too narrow, by our tests."], "caution": "Some of these results are doubtful; see the notes after them.", "values": {"host_band_gap_eV": 3.95, "stable_charges": [1, 0], "transition_levels": [{"charges": "+1/0", "above_valence_band_eV": 3.88, "below_conduction_band_eV": 0.06, "kind": "shallow donor"}], "formation_energy_with_fermi_level_at_valence_band_top_eV": {"+1": -1.53, "0": 2.35}, "formation_energy_with_fermi_level_in_mid_gap_eV": 0.44, "growth_for_these_energies": {"favours_the_defect": "most", "chemical_potentials_from_elements_at_0_K_eV": {"Na": 0.0}, "in_equilibrium_with": ["elemental Na"]}, "opposite_growth": {"chemical_potentials_from_elements_at_0_K_eV": {"Na": -0.12}, "in_equilibrium_with": ["H₂ gas at 1000 K and 1 bar", "elemental Ru", "solid YH₂ from the Materials Project"], "adds_to_formation_energy_eV": 0.12}}, "structure": {"cell": {"a": 6.994}, "sites": [["Na", "4a", 0, 0, 0], ["Y", "4b", 0.5, 0.5, 0.5], ["Ru", "4c", 0.25, 0.25, 0.25], ["H", "24g", 0.0075, 0.25, 0.25]], "relaxed_in": "r²SCAN", "starting_structure": "a calculated one, made by putting other elements into a structure from the Materials Project or the Crystallography Open Database and relaxing it with the learned potential PET-OMat"}, "ground_state": {"method": "r²SCAN", "program": "our DFT code", "energy_above_hull_meV_per_atom": 0, "magnetic_order": "none"}, "notes_on_the_results": {"notes": ["Aligned by the mean electrostatic potential, HSE06's valence-band top lies 0.69 eV below r²SCAN's, and its conduction-band bottom 0.35 eV above r²SCAN's, whose gap is 2.90 eV with the supercell's settings. Unless it is said below, a deep level stays put while those edges move, so its depth changes by that edge's shift.", "The level (+1/0) is shallow: no deeper state of its electron was found by a search that began in PBEsol, and a hydrogen-like model with a calculated band mass of 0.66 free-electron masses binds it by roughly 0.065 eV.", "At a charge of +1, it has 6 H at 1.87 Å.", "With the Fermi level at the valence-band top, the formation energy is 9.07 eV at a charge of −1. By these runs that charge is never stable, and in a larger cell the defect may not keep it.", "H₂ is taken as no richer than at 1000 K and 1 bar, and all else is at 0 K. With the Fermi level less than 1.53 eV above the valence-band top its energy is below zero, so it would form until it had pushed the Fermi level back."], "on_the_method": {"known_error": "This sort of defect wasn't checked systematically, but donors' levels deeper than 0.1 eV were 0.4 eV from measured ones on average, and anion vacancies' 0.6 eV; formation energies were 0.5 eV off for Schottky and Frenkel pairs, nearly all in halides, and a like calculation of neutral oxygen vacancies was 0.8 eV off."}}, "run_times": {"this_property": ["Our DFT code, r²SCAN single point (9 atoms, 5×5×5 k-mesh): 5 s on 4 vCPUs (Intel Xeon).", "Our DFT code, HSE06 single point with band energies (9 atoms, 5×5×5 k-mesh, bands at 3 k-points): 11 s on 16 vCPUs (Intel Xeon).", "Our DFT code, r²SCAN single point with band energies (9 atoms, 6×6×6 k-mesh, bands at 4 k-points): 8 s on 4 vCPUs (Intel Xeon).", "Our DFT code, r²SCAN DFPT Γ-point phonons, permittivity and Born charges with their ground state (9 atoms, 6×6×6 k-mesh, further k-points of its own for the field's response): 20 s on 16 vCPUs (Intel Xeon).", "pydefect, finite-size charge corrections, 7 runs: 2 to 4 s each on 4 vCPUs, summing to 16 s.", "Its runs, timed or not, include those on the perfect crystal, and any on an element, but not those behind its hull of competing phases."]}}